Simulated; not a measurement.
{"formula": "SrCuCr2O8", "space_group": "P-1", "property": "lattice thermal conductivity", "of": {"temperature_K": 300}, "method": {"name": "the phonons' Boltzmann equation with three-phonon, four-phonon and isotope scattering but none by spins, and wave-like tunnelling between branches, on forces from r²SCAN", "program": "The DFT code, phono3py 4.13 and FourPhonon 1.3, with our own scripts for the force constants", "known_error": "In our test of r²SCAN near 300 K on 7 crystals with such strongly damped phonons, it was typically a factor of 1.4 from the measured value, and mostly too low. None of those was a metal or a magnet, or held hydrogen."}, "notes": ["The crystal is taken as perfectly ordered, and any mixing of its elements on one kind of site, as in a solid solution, would usually lower the conductivity, and greatly if their masses differ widely.", "The conductivity is a mean over directions, for the perfect lattice as it is at 0 K, whether or not that survives to this temperature.", "The force constants were fitted to the forces in 142 randomly displaced supercells, with Born charges found by perturbation theory with PBEsol+U, on the crystal as relaxed in that, with a U of 2.8 eV on Cr and 7 eV on Cu.", "The forces are those of the ferromagnetic state that was calculated, at 0 K. Heat that the spins carry is left out, and so is their scattering of phonons. That scattering would lower the lattice's part, above all where the spins are disordered. In our test at 300 K, MnF₂, MnO and MnTe, and NiO and Fe₂O₃ with a U, came out at 0.7 to 1.4 times their measured conductivities, but Cr₂O₃ at 3.4 times.", "The strongest bonds set the cubic forces' share, which says little of a loosely held atom.", "The carriers' medians are weighted by the heat that each mode carries, and that of the free path needn't be the product of the other two. These medians follow whichever modes still carry the heat, so more scattering can raise them.", "The carriers' speed along a direction is only its part that way, and the figures that name no direction are of the mean.", "Branches are counted from the lowest at each wavevector.", "The phonons' mesh has 847 wavevectors, and a listed mode's share of the heat is that of all its equivalent wavevectors together. The modes nearest Γ also stand for the longer waves that the mesh misses, so their shares, and those of the lowest frequencies, depend on the mesh. The four-phonon rates are sampled at random, so the lifetime and share of a mode that is scattered mostly that way can be far off.", "Tunnelling between branches is in the conductivity, and is left out of the shares of the heat and of the medians.", "An element's sites are numbered in the order in which the structure lists them.", "The heat capacity and the diffusivity too are the vibrations' alone.", "Wavevectors q are in the reciprocal axes of the conventional cell.", "The remaining notes are on the crystal's structure and ground state.", "r²SCAN can choose the wrong magnetic order, or give one to a crystal that really has none."], "caution": "Some of these results are doubtful; see the notes after them.", "values": {"conductivity_W_per_m_K": 1.3, "conductivity_by_axis_W_per_m_K": {"a": 1.2, "b": 1.8, "c": 1.1}, "principal_conductivities_W_per_m_K": [0.74, 1.2, 1.9], "isotopically_pure_conductivity_W_per_m_K": 1.3, "conductivity_in_100_nm_grains_W_per_m_K": 1.2, "conductivity_by_axis_within_one_100_nm_grain_W_per_m_K": {"a": 1.1, "b": 1.7, "c": 1.0}, "frequency_below_which_heat_is_carried_in_100_nm_grains_cm-1": {"50%": 71, "90%": 365}, "percent_of_heat_by_the_lowest_three_branches_in_100_nm_grains": 52, "lattice_thermal_diffusivity_mm2_per_s": 0.52, "isochoric_heat_capacity_MJ_per_m3_K": 2.45, "heat_carriers": {"median_free_path_nm": 2.7, "median_speed_km_per_s": 2.2, "median_lifetime_ps": 1.3, "percent_of_heat_capacity_that_carries_half_the_heat": 1.8}, "heat_carriers_along_the_best_direction": {"median_speed_km_per_s": 1.8, "median_lifetime_ps": 1.1, "percent_of_heat_capacity_that_carries_half_the_heat": 1.5}, "heat_carriers_along_the_worst_direction": {"median_speed_km_per_s": 1.1, "median_lifetime_ps": 1.1, "percent_of_heat_capacity_that_carries_half_the_heat": 1.5}, "frequency_below_which_heat_is_carried_cm-1": {"50%": 60, "90%": 358}, "percent_of_heat_by_frequency_cm-1": {"0 to 50": 44, "50 to 100": 20, "100 to 150": 9, "150 to 200": 5, "200 to 250": 5, "250 to 300": 4, "300 to 350": 1, "350 to 400": 6, "400 to 450": 3, "over 450": 3}, "percent_of_heat_by_branch": {"1": 17, "2": 19, "3": 21, "4": 4, "5": 4, "6": 2, "7 to 36": 33}, "modes_that_carry_the_most_heat": [{"branch": 3, "at": "q = (0, 1/11, 0)", "equivalent_wavevectors": 2, "frequency_cm-1": 37, "speed_km_per_s": 5.3, "lifetime_ps": 9.2, "percent_of_heat": 3.2}, {"branch": 3, "at": "q = (0, 0, 1/7)", "equivalent_wavevectors": 2, "frequency_cm-1": 28, "speed_km_per_s": 4.9, "lifetime_ps": 9.4, "percent_of_heat": 2.8}, {"branch": 3, "at": "q = (1/11, 1/11, 1/7)", "equivalent_wavevectors": 2, "frequency_cm-1": 41, "speed_km_per_s": 5.0, "lifetime_ps": 7.1, "percent_of_heat": 2.1}, {"branch": 3, "at": "q = (1/11, 1/11, 0)", "equivalent_wavevectors": 2, "frequency_cm-1": 44, "speed_km_per_s": 5.6, "lifetime_ps": 4.5, "percent_of_heat": 1.9}, {"branch": 2, "at": "q = (1/11, 0, 0)", "equivalent_wavevectors": 2, "frequency_cm-1": 18, "speed_km_per_s": 2.9, "lifetime_ps": 14, "percent_of_heat": 1.5}, {"branch": 2, "at": "q = (1/11, 1/11, 0)", "equivalent_wavevectors": 2, "frequency_cm-1": 21, "speed_km_per_s": 2.8, "lifetime_ps": 14, "percent_of_heat": 1.4}, {"branch": 2, "at": "q = (0, 1/11, 1/7)", "equivalent_wavevectors": 2, "frequency_cm-1": 22, "speed_km_per_s": 2.9, "lifetime_ps": 12, "percent_of_heat": 1.3}, {"branch": 3, "at": "q = (0, 1/11, 1/7)", "equivalent_wavevectors": 2, "frequency_cm-1": 43, "speed_km_per_s": 5.1, "lifetime_ps": 3.6, "percent_of_heat": 1.2}], "heat_capacity_weighted_anharmonic_linewidth_percent_of_frequency": 6.2, "cubic_forces_at_classical_thermal_displacements_percent_of_harmonic": 14, "four_phonon_percent_of_heat_carrying_phonons_scattering": 19, "tunnelling_percent_of_conductivity": 28}, "structure": {"cell": {"a": 4.864, "b": 4.884, "c": 7.579, "alpha": 71.27, "beta": 87.77, "gamma": 62.12}, "sites": [["Sr", "1a", 0, 0, 0], ["Cu", "1f", 0.5, 0, 0.5], ["Cr", "2i", 0.2613, 0.4904, 0.7384], ["O", "2i", 0.0738, 0.4805, 0.3124], ["O", "2i", 0.2428, 0.8586, 0.6689], ["O", "2i", 0.3343, 0.3432, 0.9685], ["O", "2i", 0.4549, 0.7819, 0.3385]], "relaxed_in": "r²SCAN", "starting_structure": "a calculated one from the Alexandria database"}, "ground_state": {"method": "r²SCAN", "program": "dft", "energy_above_hull_meV_per_atom": 61, "magnetic_order": "ferromagnetic", "kind_of_order_is_decided_in_this_method": false}, "notes_on_the_results": {"notes": ["The direction of the lowest principal value lies 33° from the normal to b and c.", "The conductivity would be 21% higher without four-phonon scattering, and unchanged in the relaxation-time approximation.", "Our own correction for the longest sound waves, which phono3py's mesh samples poorly, gives 9% of the conductivity.", "The grains' walls are taken to scatter every phonon. The conductivity in grains includes 0.36 W/(m K) of tunnelling, which was calculated again with the walls' scattering added to the modes' widths. The values by axis within one grain include tunnelling.", "Tunnelling isn't calculated again for the mean values without four-phonon scattering and with one isotope of each element, but is held at 0.36 W/(m K).", "By the fitted force constants, the lowest optical mode at Γ is 68 cm⁻¹, with 63% of its kinetic energy on Sr, 22% on O and 12% on Cu; and the lowest mode of the waves that double the cell, at q = (0, 1/2, 0), is 28 cm⁻¹, with 54% of its kinetic energy on Sr, 26% on O (13% on O3) and 11% on Cu. Under 40 cm⁻¹ the fit can be off by tens of cm⁻¹, and can hide a weak instability. A mode can be low because its atoms are heavy, so these shares needn't show which atom is held most loosely.", "At 300 K its phonons are strongly damped. Heat then also shifts their frequencies, which is left out, and can change the value by a third or more.", "A separate calculation of its harmonic spectrum, by frozen waves, found no imaginary mode at its own wavevectors.", "The remaining notes are on the crystal's structure and ground state.", "The crystal's relaxation began in space group R-3 with 12 atoms in the primitive cell, and didn't keep that symmetry.", "Without a U, the gap in r²SCAN of a compound with moments on an open d shell can be several times too narrow."]}, "run_times": {"this_property": ["Drawing of randomly displaced supercells: 3 s on 4 vCPUs (AMD EPYC).", "r²SCAN single point, 146 runs (spin-polarised): from 16 s (48 atoms, 2×2×2 k-mesh) to 79 s (60 atoms, 18 k-points) on 16 vCPUs (Intel Xeon), summing to 80 min.", "PBEsol+U single point, 4 runs (12 atoms, spin-polarised): from 13 s (40 k-points, light settings) to 24 s (75 k-points) on 4 vCPUs (Intel Xeon), summing to 70 s.", "PBEsol+U single point (12 atoms, 288 k-points, spin-polarised): 19 s on 16 vCPUs (Intel Xeon).", "PBEsol+U search for the lowest filling of the orbitals, 2 runs (12 atoms, 18 k-points, spin-polarised, light settings): 10 to 20 s each on 4 vCPUs (Intel Xeon).", "PBEsol+U relaxation (12 atoms, 75 k-points, spin-polarised, 6 steps): 14 s on 16 vCPUs (Intel Xeon).", "PBEsol+U single point with band energies, 2 runs (12 atoms, 288 k-points, spin-polarised): 20 s (bands at 60 k-points) and 44 s (bands at 232 k-points) on 16 vCPUs (Intel Xeon).", "PBEsol+U DFPT permittivity and Born charges with their ground state (12 atoms, 108 k-points, further k-points of its own for the field's response, spin-polarised): 65 s on 16 vCPUs (Intel Xeon).", "phono3py and FourPhonon, phonon Boltzmann transport with three-phonon scattering and randomly sampled four-phonon processes, after a fit of force constants to given forces (12 atoms, 847 three-phonon q-points): 12 min on 16 vCPUs (AMD EPYC).", "Together these used 26 vCPU-hours."]}}